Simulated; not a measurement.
{"formula": "C6H10N8O12Sr", "space_group": "C2/c", "property": "effective masses", "method": {"name": "r²SCAN+rVV10 without spin–orbit coupling or phonons, as the bare bands' conductivity masses, averaged over each edge's carriers at 300 K", "program": "The DFT code and BoltzTraP2 26.3.1"}, "notes": ["The layers lie in the ab plane.", "A carrier's mass is the harmonic mean over directions.", "The distance to the next band is the least at one k-point, among the states within 0.1 eV of the edge.", "Values are capped at 50 mₑ. A heavier mass is only rough, and the interpolation's noise can make it far too light.", "Coordinates of k are in the reciprocal axes of the conventional cell.", "The remaining notes are on the crystal's structure and ground state.", "The gap in r²SCAN+rVV10 is typically 20 to 30% too narrow, by our tests."], "caution": "Some of these results are doubtful; see the notes after them.", "structure": {"cell": {"a": 16.761, "b": 6.14, "c": 14.972, "beta": 111.25}, "sites": [["Sr", "4e", 0, 0.1648, 0.25], ["C", "8f", 0.2034, 0.0231, 0.4473], ["C", "8f", 0.2034, 0.4345, 0.105], ["C", "8f", 0.22, 0.0356, 0.8166], ["O", "8f", 0.0385, 0.1692, 0.6635], ["O", "8f", 0.0652, 0.3303, 0.0297], ["O", "8f", 0.0805, 0.4773, 0.8387], ["O", "8f", 0.0868, 0.1356, 0.4791], ["O", "8f", 0.1174, 0.3382, 0.1856], ["O", "8f", 0.2033, 0.0544, 0.5985], ["N", "8f", 0.1234, 0.3647, 0.1058], ["N", "8f", 0.1602, 0.0225, 0.3518], ["N", "8f", 0.1619, 0.074, 0.5121], ["N", "8f", 0.2142, 0.4709, 0.0216], ["H", "8f", -0.0067, 0.2799, 0.6506], ["H", "8f", 0.047, 0.1507, 0.6033], ["H", "8f", 0.1038, 0.4096, 0.795], ["H", "8f", 0.1277, 0.4786, 0.9016], ["H", "8f", 0.207, 0.0558, 0.7412]], "relaxed_in": "r²SCAN+rVV10", "starting_structure": "a measured one from the Crystallography Open Database"}, "values": {"electron_mass_mₑ": 13, "electron_masses_by_direction_mₑ": {"at 2° from a": 6.4, "along b": 20, "at 2° from the normal to the ab plane": "over 50"}, "electron_mass_within_layers_mₑ": 9.7, "electron_density_of_states_mass_mₑ": 14, "effective_density_of_conduction_states_at_300_K_per_cm3": 1.4e+21, "conduction_bottom_at": "zone-boundary point k = (1, 0, 0)", "distance_to_the_next_conduction_band_eV": 0.0, "hole_mass_mₑ": 6.5, "hole_masses_by_direction_mₑ": {"along b": 2.5, "at 4° from a": 23, "at 4° from the normal to the ab plane": "over 50"}, "hole_mass_within_layers_mₑ": 4.4, "hole_density_of_states_mass_mₑ": 7.2, "effective_density_of_valence_states_at_300_K_per_cm3": 4.9e+20, "valence_top_at": "Γ", "distance_to_the_next_valence_band_eV": 0.0}, "ground_state": {"method": "r²SCAN+rVV10", "program": "dft", "energy_above_hull_meV_per_atom": 471, "magnetic_order": "none"}, "notes_on_the_results": {"notes": ["Electrons, whose edge lies at the zone-boundary point k = (1, 0, 0): 6.41 mₑ at 2° from a, 19.8 along b and 56 at 2° from the normal to the ab plane, with a harmonic mean of 13.4. Within the layers the mass runs from 6.42 mₑ along a to 19.8 along b, with a harmonic mean of 9.69. Their density-of-states mass, with all bands and valleys, is 14.4 mₑ. At the edge's own wavevector, the next band lies 0.06 eV higher. Among the states within 0.1 eV of the edge, that vertical distance falls to zero.", "Holes, whose edge lies at Γ: 2.45 mₑ along b, 22.9 at 4° from a and 83 at 4° from the normal to the ab plane, with a harmonic mean of 6.46. Within the layers the mass runs from 2.45 mₑ along b to 23.0 along a, with a harmonic mean of 4.42. Their density-of-states mass, with all bands and valleys, is 7.25 mₑ. At the edge's own wavevector, the next band lies 0.03 eV lower. Among the states within 0.1 eV of the edge, that vertical distance falls to zero.", "The remaining notes are on the crystal's structure and ground state.", "Its volume ends 6% smaller than in the measured structure from which it began. The calculation leaves out thermal and zero-point expansion."], "on_the_method": {"known_error": "We have no test on bands as narrow as its electrons' and holes', whose masses depend strongly on the functional, and whose real carriers often hop as small polarons."}}, "run_times": {"this_property": ["r²SCAN+rVV10 single point with band energies, 5 runs (74 atoms, 25 k-points): from 22 s (bands at 31 k-points) to 3.3 min (bands at 320 k-points) on 16 vCPUs (AMD EPYC), summing to 7.2 min.", "BoltzTraP2, band interpolation and Boltzmann transport (74 atoms, 8 bands, 269 irreducible k-points): 4 s on 4 vCPUs (AMD EPYC).", "Together these used 1.9 vCPU-hours."]}}